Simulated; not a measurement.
{"formula": "C6H5ClN6", "space_group": "Pc", "property": "relaxed structure and formation energy", "method": {"name": "r²SCAN+rVV10", "program": "dft", "known_error": "On molecular and organic crystals with hydrogen in our tests, none with a Hubbard U, it put 14 formation energies 0.1 eV per atom below their measured enthalpies, and made volumes 5% too small, on average. Its competing phases and elements may have used any of our builds. Put on one zero, their energies agreed within 0.13 meV per atom in nine of ten, but about one magnetic run in fifty ended in another state."}, "notes": ["The hull is built from a list of measured and predicted phases of these elements, in the same method. Most of those were relaxed by a learned potential and then loosely by DFT, which in a few left the potential's cell as it was.", "The formation energy leaves out zero-point energy, which matters with so much hydrogen, and in our tests those of compounds rich in N–H bonds lay 0.06 to 0.19 eV per atom below their measured enthalpies.", "The cohesive energy is relative to free atoms, and not to free molecules.", "An organic compound can lie far above the hull and still keep, since its bonds change only over high barriers.", "The groups are judged by their atoms' distances, and leave out bonds to metals.", "A label such as C1 counts that element's sites, in the structure's order.", "The formation energy is relative to graphite, H₂ molecules, N₂ molecules and Cl₂ molecules.", "Our list of phases has no other structure of this formula, so none was compared.", "In a crystal of molecules, the gap in r²SCAN+rVV10 was typically 35 to 45% narrower than by G₀W₀ in our tests."], "caution": "Some of these results are doubtful; see the notes after them.", "structure": {"cell": {"a": 3.881, "b": 5.69, "c": 17.493, "beta": 91.25}, "sites": [["C", "2a", 0, 0.0752, 0], ["C", "2a", 0.1632, 0.1177, 0.1363], ["C", "2a", 0.2316, 0.1559, 0.261], ["C", "2a", 0.483, 0.1429, 0.7019], ["C", "2a", 0.7186, 0.4109, 0.9924], ["C", "2a", 0.8119, 0.2106, 0.9496], ["H", "2a", 0.1244, 0.0928, 0.4951], ["H", "2a", 0.568, 0.4385, 0.4744], ["H", "2a", 0.739, 0.4219, 0.6555], ["H", "2a", 0.7418, 0.1682, 0.8912], ["H", "2a", 0.7769, 0.3891, 0.7547], ["N", "2a", 0.0113, 0.1938, 0.0678], ["N", "2a", 0.0881, 0.2442, 0.1982], ["N", "2a", 0.3581, 0.0707, 0.6332], ["N", "2a", 0.421, 0.0321, 0.7695], ["N", "2a", 0.6823, 0.3307, 0.7041], ["N", "2a", 0.837, 0.4005, 0.0638], ["Cl", "2a", 0.1517, 0.6818, 0.8435]], "relaxed_in": "r²SCAN+rVV10", "before_relaxation": {"source": "a measured one from the Crystallography Open Database", "space_group": "Pc", "cell": {"a": 4.29, "b": 5.464, "c": 17.528, "beta": 91.45}, "sites": [["C", "2a", 0, 0.0535, 0], ["C", "2a", 0.172, 0.1231, 0.134], ["C", "2a", 0.2613, 0.1843, 0.2565], ["C", "2a", 0.5022, 0.1211, 0.6985], ["C", "2a", 0.7112, 0.3819, 0.9915], ["C", "2a", 0.8091, 0.1782, 0.9511], ["H", "2a", 0.1029, 0.0926, 0.4904], ["H", "2a", 0.577, 0.4997, 0.4713], ["H", "2a", 0.7195, 0.386, 0.6595], ["H", "2a", 0.755, 0.1364, 0.9011], ["H", "2a", 0.7695, 0.353, 0.7444], ["N", "2a", 0.0114, 0.185, 0.0662], ["N", "2a", 0.1084, 0.261, 0.1946], ["N", "2a", 0.3636, 0.0651, 0.6306], ["N", "2a", 0.453, 0.0004, 0.7647], ["N", "2a", 0.7008, 0.3058, 0.7005], ["N", "2a", 0.8296, 0.3886, 0.0618], ["Cl", "2a", 0.1914, 0.6448, 0.8378]]}}, "values": {"formation_energy_eV_per_atom": -0.025, "energy_above_hull_meV_per_atom": 253, "cohesive_energy_eV_per_atom": 4.92, "band_gap_eV": 3.25, "gap_is_direct": false, "least_direct_gap_eV": 3.56, "density_g_per_cm3": 1.69, "volume_Å3_per_atom": 10.73, "magnetic_order": "none", "covalent_groups_of_non_metals_per_formula_unit": {"C6H5ClN6": 1}, "dimensions_of_bonding": 0, "is_polar": true, "nearest_neighbours_Å": {"H–N": 1.01, "C–H": 1.08, "C–N": 1.3, "N–N": 1.36, "C–Cl": 1.75}, "neighbours": {"C1 and C5": "1 H at 1.08 Å, 1 N at 1.32 to 1.36 Å and 1 C at 1.37 to 1.42 Å (N–C–C 107 to 112°)", "C2 and C4": "3 N at 1.31 to 1.39 Å", "C3": "2 N at 1.30 and 1.32 Å (129° apart) and 1 Cl at 1.75 Å", "C6": "1 H at 1.08 Å and 2 C at 1.37 and 1.42 Å (C–C–C 105°)", "H1, H2 and H4": "1 C at 1.08 Å", "H3": "1 N at 1.02 Å, facing 1 N at 1.94 Å (N–H···N 179°)", "H5": "1 N at 1.01 Å, facing 1 Cl at 2.68 Å (N–H···Cl 154°)", "N1": "1 N at 1.36 Å and 2 C at 1.36 and 1.39 Å", "N2, N3 and N4": "2 C at 1.30 to 1.37 Å (112 to 114° apart)", "N5": "2 H at 1.01 and 1.02 Å (119° apart) and 1 C at 1.32 Å", "N6": "1 C at 1.32 Å and 1 N at 1.36 Å (C–N–N 104°)", "Cl": "1 C at 1.75 Å"}, "lowest_mixture_of_other_formulas": [{"formula": "NH4Cl", "space_group": "P-43m", "share_of_atoms": 0.333, "formation_energy_eV_per_atom": -0.706, "structure_is_from": "the Materials Project"}, {"formula": "C", "share_of_atoms": 0.306}, {"formula": "N2", "space_group": "P4_2/mnm", "share_of_atoms": 0.222, "formation_energy_eV_per_atom": -0.047, "structure_is_from": "the Materials Project"}, {"formula": "C3H6N6", "space_group": "P2_1/c", "share_of_atoms": 0.139, "formation_energy_eV_per_atom": -0.23}], "energy_above_that_mixture_meV_per_atom": 253}, "measured": ["Measured at an unlisted temperature: a = 4.290 Å, b = 5.464 Å, c = 17.528 Å and β = 91.45° (Casarin et al., New Journal of Chemistry, 2008; COD 7053722). The relaxed volume is 6.0% smaller. In the measured cell, the relaxed fractional coordinates put every atom but H within 0.25 Å of its measured place, and every H within 0.34 Å. A measured place of H is often rough, above all where it was found with X-rays, which hardly see H and put it too near the atom that it is bonded to.", "Measured: volume 11.41 Å³/atom (293 K, diffraction)."], "notes_on_the_results": {"notes": ["DFT reaches this structure both by itself and after a learned potential has taken the relaxation's first steps. No distortion of lower symmetry was looked for, except any that an order of spins or orbitals brings, so the crystal may be unstable against one.", "Its volume ends 6% smaller and its cell's a ends 10% shorter than in the measured structure from which it began. The calculation leaves out thermal and zero-point expansion.", "The strongest bonds, judged by their lengths, form separate C₆H₅N₆Cl groups, and the shortest contact between those is H–N at 1.94 Å. Between atoms other than H it is N–N at 2.89 Å.", "The relaxed crystal is itself among the listed phases, and the Materials Project or the COD lists a sample in its space group.", "No moments survive from a start with parallel spins.", "The band gap is indirect, from the zone-boundary point k = (0.5, 0, 0) to the zone-boundary point k = (0, 0.5, 0). The least direct gap lies at the zone-boundary point k = (0, 0.5, 0). Here k is in the reciprocal axes of the conventional cell."]}, "run_times": {"relaxation_and_ground_state": ["The learned potential PET-MAD, first guess at the structure, which DFT may not use (36 atoms): 32 s on 4 vCPUs (AMD EPYC).", "r²SCAN+rVV10 single point, 2 runs (36 atoms, 24 k-points, spin-polarised): 11 to 12 s each on 16 vCPUs (AMD EPYC).", "r²SCAN+rVV10 relaxation, 5 runs (36 atoms): from 8 s (24 k-points, 2 steps) to 36 s (24 k-points, 16 steps) on 16 vCPUs (AMD EPYC), summing to 95 s.", "r²SCAN+rVV10 single point with band energies, 3 runs (36 atoms, 24 k-points): from 9 s (bands at 11 k-points) to 16 s (bands at 61 k-points) on 16 vCPUs (AMD EPYC), summing to 39 s.", "Together these used 44 vCPU-minutes."]}}